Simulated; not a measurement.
{"property": "core-level binding energies and their shifts (XPS)", "surface": "bare Co(0001)", "species": "BCl3 (boron trichloride), after a reaction on the surface. It is split into BCl (bonded to the surface's Co) and 2 × Cl (bonded to the surface's Co). Within the adsorbate 2 B–Cl bonds opened.", "structure_from": "r²SCAN+rVV10 in our DFT code relaxed it, after a search with a learned potential. That search was for the whole adsorbate and met this product on the way, so other products may lie lower, and the barrier to it wasn't calculated. In that functional it lies at -3.14 eV from the clean slab and the free adsorbate.", "series": ["Core levels of the products of the adsorption of chlorinating gases on bare Co(0001), changing the gas", "Core levels of the products of the adsorption of compounds of B on bare Co(0001), changing the ligands", "Core levels of the products of the adsorption of the compounds MCl3 on bare Co(0001), changing the central atom M", "Core levels of the products of the adsorption of BCl3 on the close-packed faces of bare metals, changing the metal", "Core levels of the products of the adsorption of BCl3 on the metals, nitrides and oxides that meet in selective deposition, changing the surface"], "slab": "The slab was cut from the bulk crystal, with 4 atomic layers. The lowest 2 are held at the bulk's places. Here its cell has 64 Co, B and 3 Cl in all, on 0.84 nm², which makes 1.19 of the added species per nm².", "definition": "A binding energy is the energy that takes one electron out of that atom's core shell, with the other electrons relaxed and the nuclei held, as in the main line of an X-ray photoelectron spectrum (XPS). It counts from the Fermi level. For a shift from a gas, the clean face's work function is added. A shift is this line less the other, so that a positive one is a higher binding energy. Its initial-state part is the change in the depth of the shell's Kohn–Sham level without a hole, and its final-state part is the rest, which is negative where the hole is better screened. Satellites, multiplets and vibrations are left out.", "method": "Plane-wave PAW DFT in VASP 6.6.1, in r²SCAN, RPBE and PBEsol, all on that one structure, with a cutoff of 450 eV, real-space projectors, Gaussian smearing of 0.15 eV, a shifted 3×3 mesh, and the Coulomb kernel cut off across the vacuum. The PAW files are Co, B and Cl_GW. Each energy is the difference of two self-consistent total energies, with and without the hole (ΔSCF). The hole is spherical and has no spin, and the rest of the core is frozen. The runs are spin-polarised, with a free moment. The electron goes to the Fermi level. Our own classical correction, for a charge and its mirror image with the calculated dipole, takes out the repulsion of the hole's periodic images. Charges are Bader's, from critic2, and count the hole's own. They're only a rough guide to a shift, since a hole makes its atom's basin swell, and the border between two atoms of one element moves easily. So a species' gain of Bader electrons overstates what the hole draws from the slab, most of all where its atom is bonded to the surface. A bond here is a distance within about 0.4 Å of the sum of two covalent radii.", "scale": "The calculation gives only differences, so each functional is made to match one measured line of each element, which no shift depends on: B 1s at 199.98 eV in BCl3 gas (as given by Beach, 1985); Cl 2p3/2 at 207.39 eV in HCl gas (as given by Beach, 1985); Co 2p3/2 at 778.06 eV from the Fermi level in CoTe₂ (as given by Shelke et al., 2025).", "known_errors": "Our lab check was on faces of metals, clean and with atoms or small molecules. r²SCAN missed 19 measured shifts of the substrate's own top atoms by 0.07 eV on average, or 20% of their mean size (RPBE by 0.06 eV and PBEsol by 0.06 eV), and by 0.1 at most, and had the right sign in 15 of the 15 of 0.2 eV or more. It missed 34 binding energies by 0.20 eV on average, or 0.05% (RPBE by 0.26 eV and PBEsol by 0.27 eV), and by 0.7 at most. In a change of those from one species or surface to another it missed by 0.29 eV, or 23% of the changes' mean size. That met our own marks. It had no case like this one, with such a species on this sort of substrate, so these values' errors may be larger. The scale of Co is set in a metallic crystal, and carries over to other materials less well. On such scales r²SCAN's binding energies of gases were off from measurements by -0.1 to +0.1 eV for Sn, -1.2 to -0.3 eV for Ti, -1.1 to -0.3 eV for Cr, +0.3 to +0.4 eV for Fe and +0.2 to +0.9 eV for Co (at most 0.3%), and no other element was tested. A distance between such a line and another element's has that error too, and shifts between like compounds should be surer. On the molecules by which we chose the PAW files, r²SCAN's shifts differed on average from those of all-electron PySCF, whose whole core relaxes, by 0.10 eV for B (3%; 5 molecules; 0.12 eV in the final-state part alone), 0.09 eV for Cl (3%; 7 molecules; 0.03 eV in the final-state part alone) and 0.04 eV for Co (5%; 2 molecules; 0.17 eV in the final-state part alone). In tests on Al, Cu or Ru, a line moved by 0.02 eV on average and 0.07 at most with the holes twice as far apart, at the same coverage (6 holes, in PBEsol); by 0.01 eV on average and 0.02 at most with a finer k-mesh (6 holes, in PBEsol); by 0.04 eV on average and 0.14 at most with a cutoff of 600 eV and exact projectors (6 holes, in r²SCAN). At the top of a tall species the holes' distance moved one by 0.11 eV. No thicker slab of a metal was tested. No shift of a surface species from a free molecule was checked against measurements, and such a one also has the error of the face's vacuum level. The lines are for this coverage, and include the field of the species in the other cells. In three PBEsol tests outside metals, a quarter of the coverage moved a line by 0.14 to 0.37 eV, or 14 to 27% of the species' change to the vacuum level. A line also depends on its structure: bonds 0.02 Å shorter moved one molecule's Hf 4f by 0.22 eV.", "substrate": {"about": "Its own lines are of a hole in a supercell of 36 atoms of the bulk crystal, at the slab's calculated lattice. The scales' crystals have lattices of their own, so even a pure metal's line can differ a little from the one that sets its scale.", "binding_energy_eV": {"Co 2p3/2": {"r²SCAN": 778.42, "RPBE": 778.29, "PBEsol": 778.35}}, "clean_face's_work_function_eV": {"r²SCAN": 5.01, "RPBE": 4.78, "PBEsol": 5.1}, "work_function_with_the_species_in_r²SCAN_eV": 5.02}, "lines": [{"line": "B 1s", "atom": "B1", "which_is": "B in BCl, bonded to Cl, and to 3 Co of the surface", "atoms_like_it_with_itself": 1, "bond_lengths_ang": {"Cl": [1.73], "surface Co": [1.99, 2.0, 2.02]}, "height_over_the_clean_face's_outermost_heavy_atom_ang": 1.5, "binding_energy_eV": {"r²SCAN": 189.07, "RPBE": 189.36, "PBEsol": 189.38}, "shifts": [{"from": "free BCl3's B bonded to 3 Cl", "eV": {"r²SCAN": -5.9, "RPBE": -5.84, "PBEsol": -5.5}, "initial-state_part_in_r²SCAN_eV": -1.99, "final-state_part_in_r²SCAN_eV": -3.91}], "in_r²SCAN": {"bader_charge_without_and_with_the_hole_e": [0.58, -0.38], "species'_gain_of_bader_electrons_with_the_hole": 1.46, "moment_without_and_with_the_hole_muB": [-0.13, -0.1], "correction_for_the_hole's_images_already_included_eV": 0.0}}, {"line": "Cl 2p3/2", "atom": "Cl2", "which_is": "Cl, bonded to 3 Co of the surface", "atoms_like_it_with_itself": 2, "bond_lengths_ang": {"surface Co": [2.32, 2.33, 2.36]}, "height_over_the_clean_face's_outermost_heavy_atom_ang": 1.9, "binding_energy_eV": {"r²SCAN": 198.65, "RPBE": 198.67, "PBEsol": 198.7}, "shifts": [{"from": "free BCl3's Cl bonded to B", "eV": {"r²SCAN": -3.21, "RPBE": -3.33, "PBEsol": -3.07}, "initial-state_part_in_r²SCAN_eV": 0.19, "final-state_part_in_r²SCAN_eV": -3.4}], "in_r²SCAN": {"bader_charge_without_and_with_the_hole_e": [-0.54, -0.04], "species'_gain_of_bader_electrons_with_the_hole": 0.57, "range_of_the_like_atoms'_initial-state_shifts_from_this_one_eV": [0.0, 0.05], "correction_for_the_hole's_images_already_included_eV": -0.01}}, {"line": "Cl 2p3/2", "atom": "Cl3", "which_is": "Cl in BCl, bonded to B", "atoms_like_it_with_itself": 1, "bond_lengths_ang": {"B": [1.73]}, "height_over_the_clean_face's_outermost_heavy_atom_ang": 3.2, "binding_energy_eV": {"r²SCAN": 199.1, "RPBE": 199.09, "PBEsol": 199.06}, "shifts": [{"from": "free BCl3's Cl bonded to B", "eV": {"r²SCAN": -2.76, "RPBE": -2.91, "PBEsol": -2.7}, "initial-state_part_in_r²SCAN_eV": 0.06, "final-state_part_in_r²SCAN_eV": -2.82}], "in_r²SCAN": {"bader_charge_without_and_with_the_hole_e": [-0.7, -0.07], "species'_gain_of_bader_electrons_with_the_hole": 0.83, "correction_for_the_hole's_images_already_included_eV": -0.08}}, {"line": "Co 2p3/2", "atom": "Co4", "which_is": "surface Co bonded to 9 Co, and to Cl of the species", "atoms_like_it_with_itself": 6, "bond_lengths_ang": {"Co": "2.41 to 2.55", "species Cl": [2.33]}, "height_over_the_clean_face's_outermost_heavy_atom_ang": 0.1, "doubt": "The atom has a moment, so its measured line is split by the hole's spin, and this is only about the mean of those parts.", "binding_energy_eV": {"r²SCAN": 778.3, "RPBE": 778.1, "PBEsol": 778.15}, "shifts": [{"from": "the substrate's own line", "eV": {"r²SCAN": -0.11, "RPBE": -0.19, "PBEsol": -0.2}, "initial-state_part_in_r²SCAN_eV": -0.14, "final-state_part_in_r²SCAN_eV": 0.03}], "in_r²SCAN": {"bader_charge_without_and_with_the_hole_e": [0.12, 0.0], "moment_without_and_with_the_hole_muB": [1.85, 0.51], "correction_for_the_hole's_images_already_included_eV": 0.0}}, {"line": "Co 2p3/2", "atom": "Co5", "which_is": "surface Co bonded to 9 Co, and to B of the species", "atoms_like_it_with_itself": 3, "bond_lengths_ang": {"Co": "2.41 to 2.48", "species B": [2.02]}, "height_over_the_clean_face's_outermost_heavy_atom_ang": 0.0, "doubt": "The atom has a moment, so its measured line is split by the hole's spin, and this is only about the mean of those parts.", "binding_energy_eV": {"r²SCAN": 778.4, "RPBE": 778.19, "PBEsol": 778.22}, "shifts": [{"from": "the substrate's own line", "eV": {"r²SCAN": -0.02, "RPBE": -0.1, "PBEsol": -0.13}, "initial-state_part_in_r²SCAN_eV": -0.05, "final-state_part_in_r²SCAN_eV": 0.03}], "in_r²SCAN": {"bader_charge_without_and_with_the_hole_e": [0.01, -0.1], "moment_without_and_with_the_hole_muB": [1.67, 0.34], "correction_for_the_hole's_images_already_included_eV": 0.0}}], "agreement_of_the_functionals": {"shifts_whose_sign_they_agree_on": 4, "shifts_whose_sign_they_disagree_on": 0, "other_shifts_within_0.1_eV_of_zero_in_one_or_more": 1, "their_mean_span": "0.21 eV, or 9% of the shifts' mean size"}, "clean_face's_top_atoms'_binding_energies_in_r²SCAN_eV": ["Co bonded to 9 Co, 0.0 Å deep: 778.28", "Co bonded to 12 Co, 1.9 Å deep: 778.47"], "structure": {"about": "In Å, with z along the outward normal. The atoms with lines are numbered, and the rest of the species and the slab's nearest atoms follow.", "cell_ang": [[9.853, 0.0, 0.0], [-4.927, 8.533, 0.0], [0.0, 0.0, 20.0]], "atoms": ["B1 0.00 0.00 0.00", "Cl2 2.47 -2.94 0.43", "Cl3 0.03 -0.06 1.72", "Co4 -2.52 -5.75 -1.41", "Co5 -0.04 -1.45 -1.41", "Cl -1.25 -5.00 0.40", "Co 1.22 0.69 -1.42", "Co -1.25 0.69 -1.39", "Co 3.72 -3.62 -1.40", "Co -1.25 -3.54 -1.42", "Co 0.02 -5.75 -1.41", "Co 1.20 -3.59 -1.42", "Co 2.44 -1.40 -1.36", "Co -1.25 -0.74 -3.38", "Co -2.48 -7.13 -3.39", "Co -0.02 -2.89 -3.37", "Co 1.22 -0.75 -3.37", "Co -3.71 -5.01 -3.39", "Co -4.95 -5.73 -1.48", "Co -1.26 -5.01 -3.36", "Co -2.48 -1.45 -1.47", "Co -3.72 -3.58 -1.50", "Co -1.25 -7.87 -1.49", "Co -2.48 2.78 -1.49", "Co -4.96 -7.15 -3.39", "Co -2.48 -2.88 -3.40", "Co 2.44 -2.87 -3.35", "Co -4.92 -1.44 -1.49", "Co -0.02 -7.14 -3.40"]}, "run_times": ["the ground state of a slab in VASP, in PBEsol and then RPBE and then r²SCAN (68 atoms): 4,876 s on 16 vCPUs (AMD EPYC).", "a core hole of a slab in VASP, in PBEsol and then RPBE and then r²SCAN, 5 runs (68 atoms): 4,961 to 9,939 s each on 16 vCPUs (AMD EPYC, Intel Xeon)."]}